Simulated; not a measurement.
{"formula": "HfTiAg4", "space_group": "P4/mmm", "property": "plasma frequency and Fermi velocity", "method": {"name": "r²SCAN", "program": "The DFT code and BoltzTraP2 26.3.1", "known_error": "In our tests on 28 metals, its plasma frequencies missed the measured ones by 13% in the median and were mostly too high, most of all in the magnets Fe and FeSn, at 1.7 and 2.6 times the measured."}, "notes": ["BoltzTraP2 interpolated the bands from 192 irreducible k-points. The sums over the Fermi surface are at 300 K, without spin–orbit coupling. The plasma frequency is Drude's, unscreened. All electrons are taken to have one mean free path λ, which isn't calculated. Correlations that make electrons heavier are left out.", "These are the figures of the magnetic order that is given, and can change much with that order.", "The remaining notes are on the crystal's structure and ground state.", "r²SCAN can give a metal moments that are too large, or that the real one lacks, and can choose the wrong order."], "structure": {"cell": {"a": 3.459, "c": 8.892}, "sites": [["Hf", "1a", 0, 0, 0], ["Ti", "1d", 0.5, 0.5, 0.5], ["Ag", "2g", 0, 0, 0.3366], ["Ag", "2h", 0.5, 0.5, 0.1757]], "relaxed_in": "r²SCAN", "starting_structure": "a calculated one from the Open Quantum Materials Database"}, "values": {"plasma_frequency_eV": 2.82, "rms_fermi_velocity_1e5_m_per_s": 3.92, "resistivity_times_mean_free_path_1e-16_ohm_m2": 26.1, "lowest_plasma_frequency_eV": 2.1, "highest_plasma_frequency_eV": 3.11, "resistivity_times_mean_free_path_along_best_axis_1e-16_ohm_m2": 21.3, "resistivity_times_mean_free_path_along_worst_axis_1e-16_ohm_m2": 48.2, "spin_polarisation_of_current_percent": 14}, "ground_state": {"method": "r²SCAN", "program": "dft", "energy_above_hull_meV_per_atom": 90, "magnetic_order": "ferromagnetic"}, "notes_on_the_results": {"notes": ["The plasma frequency is 3.11 eV in the ab plane and 2.10 along c, with a root mean square of 2.82.", "The resistivity times λ is 21.3 × 10⁻¹⁶ Ω m² in the ab plane and 48.2 along c, with a harmonic mean of 26.1.", "The mean plasma frequency is 2.13 eV for the majority spin and 1.85 eV for the minority spin, which add in squares. In these sums the two spins have 0.20 and 0.15 states per eV and atom, with root-mean-square velocities of 3.93 and 3.91 × 10⁵ m/s. With one relaxation time, the current's spin polarisation is 14%, in favour of the majority spin."]}, "run_times": {"this_property": ["r²SCAN single point with band energies (6 atoms, 784 k-points, bands at 84 k-points, spin-polarised): 43 s on 4 vCPUs (Intel Xeon).", "r²SCAN single point with band energies, 2 runs (6 atoms, 784 k-points, spin-polarised): 14 s (bands at 192 k-points) and 18 s (bands at 320 k-points) on 16 vCPUs (Intel Xeon).", "BoltzTraP2, band interpolation and Boltzmann transport, 2 runs (6 atoms, 8 bands): 9 s (192 irreducible k-points) and 10 s (84 irreducible k-points) on 4 vCPUs (AMD EPYC).", "Together these used 13 vCPU-minutes."]}}